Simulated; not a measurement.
{"formula": "Pb4Sn2Sb2O13", "space_group": "Imm2", "property": "refractive index and optical absorption", "method": {"name": "r²SCAN by independent particles, moved to HSE06's gap, without excitons, local fields, phonons or spin–orbit coupling", "program": "dft", "known_error": "In our tests on 54 crystals with direct gaps over 1.2 eV, it missed the refractive index measured below the gap by 3% on average, while Abbe numbers were about a quarter too high, and absorption near the edge was often only half the measured."}, "notes": ["If p, d or f levels of Pb and Sb form a band edge, spin–orbit coupling mixes them, which can brighten a weak or forbidden transition, though not one that parity forbids, and can shrink the spread between polarisations.", "The onsets share the error of HSE06's gap. In our tests on 31 oxides and halides of Zn, Cd, Ga, In, Ge, Sn or Sb, HSE06's gap was nearly always narrower than the measured one, by 0.55 eV on average.", "The remaining notes are on the crystal's structure and ground state.", "The gap in r²SCAN is typically 20 to 30% too narrow, by our tests.", "With spin–orbit coupling a gap in r²SCAN is usually too narrow, so it needn't be nearer the real one than the gap without."], "caution": "Some of these results are doubtful; see the notes after them.", "structure": {"cell": {"a": 7.475, "b": 7.519, "c": 10.606}, "sites": [["Pb", "4c", 0.2532, 0, 0], ["Pb", "4d", 0, 0.2508, 0.2519], ["Sn", "4c", 0.2504, 0, 0.5016], ["Sb", "4d", 0, 0.2508, 0.7523], ["O", "2a", 0, 0, 0.1226], ["O", "2a", 0, 0, 0.4225], ["O", "2a", 0, 0, 0.8195], ["O", "2b", 0, 0.5, 0.0783], ["O", "2b", 0, 0.5, 0.6865], ["O", "8e", 0.1909, 0.298, 0.8759], ["O", "8e", 0.1934, 0.2043, 0.6284]], "relaxed_in": "r²SCAN", "starting_structure": "a calculated one from the Materials Project"}, "values": {"refractive_index_at_long_wavelengths": 2.19, "electronic_permittivity": 4.81, "refractive_index_at_589_nm": 2.28, "refractive_index_at_589_nm_by_polarisation": {"along a": 2.29, "along b": 2.28, "along c": 2.28}, "birefringence_at_long_wavelengths": 0.009, "birefringence_at_589_nm": 0.01, "abbe_number": null, "onset_of_direct_absorption_at_1_per_μm_eV": 3.02, "onset_above_band_gap_eV": 0.67, "onset_of_direct_absorption_at_10_per_μm_eV": 3.94, "direct_absorption_at_589_nm_per_μm": 0, "efficiency_of_an_ideal_solar_cell_0.5_μm_thick_by_direct_absorption_percent": 3.5}, "ground_state": {"method": "r²SCAN", "program": "dft", "energy_above_hull_meV_per_atom": 0, "magnetic_order": "none"}, "notes_on_the_results": {"notes": ["Every transition is moved up by 0.67 eV, which makes the least direct gap 2.90 eV, as in HSE06. The band gap in HSE06 is 2.35 eV, and without phonons nothing is absorbed between the two.", "The transition across r²SCAN's least direct gap, at Γ, is weak: its Kane energy 2|p|²/m is 0.46 eV, as a mean over polarisations (0.00 along a, 1.4 along b and 0.00 along c). The first transition at that point whose mean Kane energy is 1 eV or more lies 2.76 eV higher.", "Some polarisation reaches 1 per μm at 2.94 eV, and at 3.07 eV all of them do, a spread of 0.13 eV. By axis, it is first reached at 3.07 eV along a, 2.94 eV along b and 3.05 eV along c.", "Up to 10 eV, the mean ε₂, smoothed by 0.1 eV, has peaks of 5.0 at 5.3 eV, 6.0 at 7.0 eV and 5.2 at 7.9 eV.", "The mean index rises by 0.0757 from 656 to 486 nm, for an Abbe number of 16.9, which doesn't count, since with phonons the crystal would absorb some of that light across its indirect gap.", "Sunlight (AM1.5G) offers 8.3 mA/cm² above the band gap of 2.35 eV, of which a film 500 nm thick on a mirror, with no reflection at its front, absorbs 1.9 by direct transitions. With only the radiative loss of a perfect absorber with that gap, a film's efficiency would be 3.5%. With so indirect a gap a real film also absorbs with a phonon's help, as silicon does, and could be far more efficient.", "Spin–orbit coupling, which is left out, narrows the least direct gap by 0.12 eV, and may move the onsets by as much."]}, "run_times": {"this_property": ["HSE06 single point with band energies (21 atoms, 3×3×3 k-mesh, bands at 5 k-points): 32 s on 16 vCPUs (Intel Xeon).", "r²SCAN single point with independent-particle optics (21 atoms, 72 k-points, 36-point k-mesh for the optics, 160 bands, k·p interpolation between the k-points): 2.2 min on 4 vCPUs (Intel Xeon).", "r²SCAN single point with independent-particle optics (21 atoms, 72 k-points, 1 k-point for the optics, 31 empty bands): 67 s on 4 vCPUs (Intel Xeon).", "Together these used 22 vCPU-minutes."]}}